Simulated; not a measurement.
{"title": "HF adding across the Si–N back bond (to *NH) of (*N)₂(*NH)Si(OH), with H₂O as the proton's relay, on β-Si₃N₄(0001) with 6.0 OH and 6.0 NH per nm²", "sort": "addition across a back bond", "process": "chemical etching, by neutral molecules or atoms in a vacuum, with no ions, light or solvent", "equation": "(*N)₂(*NH)Si(OH) + HF(g) + H₂O(g) → (*N)₂SiF(OH)···*NH₂ + H₂O(g)", "notation": "A star marks an atom that is bound to the rest of the solid, a dot a dangling bond, and (g) one molecule or atom in the gas.", "surface": "β-Si₃N₄(0001) with 6.0 OH and 6.0 NH per nm².", "molecules": ["HF, hydrogen fluoride", "H₂O, water"], "series": [{"series": "A molecule breaks one of a surface atom's bonds (the proton's relay: H₂O; the surface: β-Si₃N₄(0001) with 6.0 OH and 6.0 NH per nm²; the site: 1; the bond: to *NH (a back bond); the atom's end groups: (OH); the atom's bonds to the solid: 3)", "what_changes": "the etchant", "here": "HF"}, {"series": "A molecule breaks one of a surface atom's bonds (the etchant: HF; the surface: β-Si₃N₄(0001) with 6.0 OH and 6.0 NH per nm²; the site: 1; the bond: to *NH (a back bond); the atom's end groups: (OH); the atom's bonds to the solid: 3)", "what_changes": "the proton's relay", "here": "H₂O"}, {"series": "A molecule breaks one of a surface atom's bonds (the etchant: HF; the proton's relay: H₂O; the surface: β-Si₃N₄(0001) with 6.0 OH and 6.0 NH per nm²; the site: 1; the atom's end groups: (OH); the atom's bonds to the solid: 3; the kind of bond: one to the solid)", "what_changes": "the bond", "here": "to *NH (a back bond)"}, {"series": "A molecule breaks one of a surface atom's bonds (the etchant: HF; the proton's relay: H₂O; the surface: β-Si₃N₄(0001) with 6.0 OH and 6.0 NH per nm²; the site: 1; the bond: to *NH (a back bond); the atom's bonds to the solid: 3)", "what_changes": "the atom's end groups", "here": "(OH)"}, {"series": "A molecule breaks one of a surface atom's bonds (the etchant: HF; the proton's relay: H₂O; the atom's end groups: (OH); the atom's bonds to the solid: 3; the kind of bond: one to the solid)", "what_changes": "the surface and its site, and where an atom has unlike bonds the one that breaks", "here": "β-Si₃N₄(0001) with 6.0 OH and 6.0 NH per nm²; site 1; (*N)₂(*NH)Si(OH); bond to *NH (a back bond)"}], "method": {"slab": "The slab was cut from the bulk crystal, with five atomic planes. Its lowest layers are held at the bulk's places, and their cut bonds are capped with H. Its top was annealed with the learned potential PET-MAD-S 1.6, and r²SCAN+rVV10 then chose among several forms. For this record DFT relaxed all but the 60 held atoms of the slab's 150 (Si₄₅N₆₀H₃₆O₉), in a periodic cell of 13.16 by 13.16 Å at 120° (1.50 nm²) that is 25 Å high. The cell's sides and the held atoms' places were set beforehand, with our DFT code, another plane-wave PAW code.", "dft": "Plane-wave PAW DFT in VASP 6.6.1, with a cutoff of 500 eV, the Γ point alone, Gaussian smearing of 0.01 eV and a dipole correction. Each gas is one molecule in a box, at the same cutoff. The PAW datasets are VASP's F_GW_new, H_GW, N_GW_new, O_GW_new and Si, whose projectors are applied in real space on slabs. Structures were converged on r²SCAN+rVV10's own forces, to 0.03 eV/Å unless a doubt says otherwise, by our optimiser, in which a learned potential only chooses the next point. A few later relaxations took BFGS steps instead. Each energy is then a single point from a fresh start, with its total moment held at a whole number. Where a closed shell on a slab had orbitals that polarise easily, or a narrow gap, a start with opposed moments was tried too, and a triplet if that won, if the gap was narrow or, in r²SCAN+rVV10, if one atom had filled and empty levels close together. A molecule with a small gap was tried at other total moments. Other methods began from r²SCAN+rVV10's moments, and on a slab kept an open shell's total. The lowest state is given, and that search can miss a lower one. The values in HSE06-D3(BJ), rev-vdW-DF2 and RPBE are such single points on r²SCAN+rVV10's structures, and not those methods' own minima or saddles. RPBE has no dispersion term, so can put a state that dispersion binds, as it does a large adsorbed molecule, far too high. Short launches in RPBE start each run, seed its spins, and print the charges of r²SCAN+rVV10's orbitals, which they then hold still. Their energies and forces, of which VASP can warn, aren't used. HSE06's exact exchange is on VASP's coarser grid (PRECFOCK = Fast), which by an estimate puts about 1% of such cases off by 0.02 to 0.05 eV, or over 10% of a small value.", "search": "Paths were searched with the potential PET-MAD (PET-MAD-S 1.6, learned from r²SCAN without spin), with D3(BJ) added. From 1 choice of reacting atoms it relaxed 311 poses with the bonds half made, tried to climb from 30 of them to saddles, and drove the bonds from 30 other starts, and found 11 paths, repeats included. 6 of the lowest paths were then tried in DFT. The record gives one that runs downhill from the gas if there is one, and otherwise the lowest, preferring those without side reactions. Each saddle has a negative curvature in DFT, and was followed down on both sides. A lower path, or another reaction altogether, may exist. Any barrier between the gas and the path's start wasn't searched for in DFT. Beside those counts, a second search from 28 new starts, with another learned potential, offered DFT two further paths. The lowest product was also sought by a second search, from new starts. Adsorbed forms were then sought again, by 236 relaxations on PET-MAD, this time also keeping those in which a proton passes to a base. DFT relaxed none of the new forms.", "clusters": "A value “on a cluster” is the slab's in HSE06-D3(BJ), plus the named method's less HSE06-D3(BJ)'s on H12FN3O2Si2, which is cut from each structure around the reacting atoms, with H on its 7 cut bonds. A gas is its own cluster. Those runs are PySCF's, all-electron and scalar-relativistic (X2C), with density fitting and no counterpoise correction. The functionals are in x2c-TZVPPall with added diffuse functions, and the VV10 and rVV10 terms are evaluated on densities that were converged without them. CCSD(T) is on restricted Hartree–Fock orbitals in x2c-TZVPPall, with a frozen core, and without the empty natural orbitals that MP2 and HSE06 hardly fill. MP2 adds those orbitals and the step to x2c-QZVPPall with diffuse functions, without extrapolating. Whatever the cluster leaves out, such as most of a molecule's binding by dispersion, stays the hybrid's. As a test of the cut, the change from r²SCAN+rVV10 to HSE06-D3(BJ) in the barrier differs by 0.03 eV between cluster and slab, or 3% of that value. In six steps of deposition, ωB97M-V's values on a cluster lay a mean 0.07 eV (6%) from its values on the whole slab in our DFT code, mostly binding more, and 0.19 eV (25%) for one adsorption.", "zero_point_terms": "They are harmonic, from the vibrations of 13 atoms at and around the reacting bonds, with all the others held. DFT's are from central differences of 0.03 Å, which soften the turning of an X–H, so that a free H₂'s or HF's reads up to about 200i cm⁻¹. "}, "known_errors": ["Where 17 saddles from the same search were set against experiments, mostly for small molecules on silicon and metals, r²SCAN+rVV10's energy from the gas was off by 0.38 eV on average (70% of their mean size), and too low in 16. Against seven measured activation energies of eliminations from silanes, halodisilanes and germanes in the gas, r²SCAN+rVV10 with zero-point terms was off by 0.18 eV on average (8%), and missed our mark on the changes between like reactions (0.28 eV off, or about 100% of their mean size). On those molecules ωB97M-V (7%) and CCSD(T) (5%) met our marks. The highest step of one atom's removal didn't predict the measured activation energies of eight whole etches of Si and SiO₂, and missed our mark. Three of those, all by halogens or their atoms, had a stage for which no path to a stable product was found, and the other five were off by 0.8 eV on average (about 80%). These checks, and any counts of repeated searches, are from calculations in our DFT code, another code. The quickest 26 of 28 steps that were searched afresh in both codes had the same sort of outcome, though in one a search found only a part of the path. Their r²SCAN+rVV10 barriers and other energies differed by a mean 0.018 eV (under 2%), and by at most 0.05 eV but for two reaction energies (0.13 and 0.28 eV), whose searches probably found different products. The other 2 weren't compared.", "In a random 44 steps with a whole barrier, a harder search from another seed moved that by a mean 0.04 eV (3%), and lowered no highest saddle by over 0.05 eV, but in two it found only a barrier 0.3 or 0.5 eV (5 or 48%) higher. Of eight with a partial or stray path, it lowered one by 1.05 eV (75% of those barriers' mean). Of 11 with no barrier, it gave a saddle in one. ", "Energies are electronic ones, extrapolated to no smearing, with no zero-point, thermal or entropy terms and no spin–orbit coupling. They hold for this slab and coverage, and the slab's size wasn't varied for this case.", "A lower adsorbed form may still lie nearby. "], "doubts": ["Some of these results are doubtful; see the notes after them."], "reacting_bonds": {"mechanism_searched": "The reacting Si atom gains F, and its N gains H. The proton goes by way of H₂O, which takes it and gives up one of its own. The learned potential found no product in which those two stay apart, so they may keep a dative bond (···).", "site_and_mechanism": "by a relay", "bonds_to_form": ["Si85–F151", "O153–H152", "N99–H154"], "bonds_to_break": ["F151–H152", "O153–H154"], "bonds_free_to_break_or_stay": ["Si85–N99"]}, "outcome": "Two saddles were found on the path. The step's largest rise is from the adsorbed complex to the products apart.", "values": [{"quantity": "barrier", "definition": "The energy of saddle 1 less that of the adsorbed complex. It's the path's largest rise from a minimum to a later saddle. The path itself starts 0.20 eV above the latter, and no barrier between those two was calculated. Each method takes its own largest such value, among the sound states that it calculated, so in RPBE it's from the adsorbed complex to saddle 2.", "eV": {"r²SCAN+rVV10": 1.14, "CCSD(T) on a cluster": 1.4, "HSE06-D3(BJ)": 1.17, "rev-vdW-DF2": 1.06, "RPBE": 1.22, "ωB97M-V on a cluster": 1.33}, "agreement": "The slab's 3 methods with dispersion span 0.11 eV, or 10% of r²SCAN+rVV10's value.", "zero_point_term_to_add_eV": {"r²SCAN+rVV10": -0.1}}, {"quantity": "saddle's energy from the gas", "definition": "The energy of saddle 1 less that of the reactants apart. It's negative where the saddle lies below the gas's level. Each method takes its own largest such value, among the sound states that it calculated, so in RPBE it's from the reactants apart to saddle 2.", "eV": {"r²SCAN+rVV10": -0.17, "CCSD(T) on a cluster": 0.26, "HSE06-D3(BJ)": 0.01, "rev-vdW-DF2": -0.12, "RPBE": 0.69, "ωB97M-V on a cluster": 0.15}, "agreement": "The slab's 3 methods with dispersion lie on both sides of zero, and span 0.18 eV, or 106% of r²SCAN+rVV10's value. RPBE, without dispersion, has the opposite sign to r²SCAN+rVV10. CCSD(T) on a cluster has the opposite sign to r²SCAN+rVV10. ωB97M-V on a cluster has the opposite sign to r²SCAN+rVV10.", "zero_point_term_to_add_eV": {"r²SCAN+rVV10": 0.08}}, {"quantity": "reverse barrier", "definition": "The energy of saddle 1 less that of intermediate 2. It's the largest such rise on the way back from the path's end.", "eV": {"r²SCAN+rVV10": 0.82, "CCSD(T) on a cluster": 0.85, "HSE06-D3(BJ)": 0.78, "rev-vdW-DF2": 0.75, "RPBE": 0.73, "ωB97M-V on a cluster": 0.84}, "agreement": "The slab's 3 methods with dispersion span 0.07 eV, or 9% of r²SCAN+rVV10's value.", "zero_point_term_to_add_eV": {"r²SCAN+rVV10": -0.11}}, {"quantity": "largest rise", "definition": "Each method's own largest rise from one state to a later one, between the reactants and the products, among the states that it calculated. In r²SCAN+rVV10 it's from the adsorbed complex to the products apart. In r²SCAN+rVV10 its surface after the step lies 0.38 eV above the lowest product found, so a better way to the gas may need up to that much less.", "eV": {"r²SCAN+rVV10": 1.9, "CCSD(T) on a cluster": 1.92, "HSE06-D3(BJ)": 1.91, "rev-vdW-DF2": 1.83, "RPBE": 1.68, "ωB97M-V on a cluster": 1.88}, "agreement": "The slab's 3 methods with dispersion span 0.08 eV, or 4% of r²SCAN+rVV10's value.", "zero_point_term_to_add_eV": {"r²SCAN+rVV10": -0.05}}, {"quantity": "adsorption energy", "definition": "The energy of the adsorbed complex less that of the reactants apart. It's negative where the gas binds, before it reacts. Only places near the reacting sites were searched.", "eV": {"r²SCAN+rVV10": -1.31, "CCSD(T) on a cluster": -1.14, "HSE06-D3(BJ)": -1.17, "rev-vdW-DF2": -1.18, "RPBE": -0.53, "ωB97M-V on a cluster": -1.18}, "agreement": "The slab's 3 methods with dispersion agree on the sign, and span 0.14 eV, or 11% of r²SCAN+rVV10's value. RPBE, without dispersion, has the same sign as r²SCAN+rVV10.", "zero_point_term_to_add_eV": {"r²SCAN+rVV10": 0.18}}, {"quantity": "reaction energy", "definition": "The energy of the products apart less that of the reactants apart. It's negative where the step releases energy. The surface after was relaxed from this path's end, and may not be in its lowest form.", "eV": {"r²SCAN+rVV10": 0.59, "CCSD(T) on a cluster": 0.78, "HSE06-D3(BJ)": 0.74, "rev-vdW-DF2": 0.65, "RPBE": 1.15, "ωB97M-V on a cluster": 0.7}, "agreement": "The slab's 3 methods with dispersion agree on the sign, and span 0.15 eV, or 25% of r²SCAN+rVV10's value. RPBE, without dispersion, has the same sign as r²SCAN+rVV10.", "zero_point_term_to_add_eV": {"r²SCAN+rVV10": 0.14}}, {"quantity": "reaction energy to the lowest product found", "definition": "The same equation's energy, to the lowest product found, which another step's search on this surface had reached, and DFT relaxed again here. No path to that product was calculated. This case's series take this value. Its route or site: by a relay. In it Si85 is bonded to F151, O133, N94, N79 and N99; N99 is bonded to H154, H132, Si72 and Si85; F151 is bonded to Si85; H154 is bonded to N99.", "eV": {"r²SCAN+rVV10": 0.22, "HSE06-D3(BJ)": 0.41, "rev-vdW-DF2": 0.3, "RPBE": 0.84}, "agreement": "The slab's 3 methods with dispersion agree on the sign, and span 0.19 eV, or 86% of r²SCAN+rVV10's value. RPBE, without dispersion, has the same sign as r²SCAN+rVV10."}, {"quantity": "reaction energy before anything leaves", "definition": "The energy of the path's end less that of the reactants apart. In r²SCAN+rVV10 the path's end lies 0.12 eV above the lowest adsorbed product found.", "eV": {"r²SCAN+rVV10": -0.27, "CCSD(T) on a cluster": 0.02, "HSE06-D3(BJ)": -0.04, "rev-vdW-DF2": -0.16, "RPBE": 0.73, "ωB97M-V on a cluster": -0.1}, "agreement": "The slab's 3 methods with dispersion agree on the sign, and span 0.23 eV, or 85% of r²SCAN+rVV10's value. RPBE, without dispersion, has the opposite sign to r²SCAN+rVV10.", "zero_point_term_to_add_eV": {"r²SCAN+rVV10": 0.24}}, {"quantity": "desorption energy of what leaves", "definition": "The energy of the products apart less that of the path's end. It includes the surface's relaxation afterwards, and no barrier to it was searched for. In r²SCAN+rVV10 its surface after the step lies 0.38 eV above the lowest product found, so a better way to the gas may need up to that much less. In r²SCAN+rVV10 the path's end lies 0.12 eV above the lowest adsorbed product found.", "eV": {"r²SCAN+rVV10": 0.87, "CCSD(T) on a cluster": 0.76, "HSE06-D3(BJ)": 0.78, "rev-vdW-DF2": 0.81, "RPBE": 0.42, "ωB97M-V on a cluster": 0.79}, "agreement": "The slab's 3 methods with dispersion agree on the sign, and span 0.09 eV, or 10% of r²SCAN+rVV10's value. RPBE, without dispersion, has the same sign as r²SCAN+rVV10.", "zero_point_term_to_add_eV": {"r²SCAN+rVV10": -0.1}}, {"quantity": "reaction energy to the lowest adsorbed product found", "definition": "The energy of a lower form of the path's end less that of the reactants apart. DFT had met it in this case's searches, and relaxed it again, but no path to it is given. The atoms that are to leave lie up to 1.2 Å from their places at the path's end, and the others up to 1.8 Å. No bond's length differs by over 15%.", "eV": {"r²SCAN+rVV10": -0.4, "HSE06-D3(BJ)": -0.18, "rev-vdW-DF2": -0.28, "RPBE": 0.56}, "agreement": "The slab's 3 methods with dispersion agree on the sign, and span 0.22 eV, or 55% of r²SCAN+rVV10's value. RPBE, without dispersion, has the opposite sign to r²SCAN+rVV10.", "zero_point_term_to_add_eV": {"r²SCAN+rVV10": 0.25}}, {"quantity": "desorption energy from the lowest adsorbed product found", "definition": "The energy of the products apart less that of this adsorbed product. It includes the surface's relaxation afterwards, and no barrier to it was searched for. Here the surface was relaxed from this product, and in r²SCAN+rVV10 lies 0.24 eV below the path's own surface after the step.", "eV": {"r²SCAN+rVV10": 0.75, "HSE06-D3(BJ)": 0.68, "rev-vdW-DF2": 0.7, "RPBE": 0.36}, "agreement": "The slab's 3 methods with dispersion agree on the sign, and span 0.07 eV, or 9% of r²SCAN+rVV10's value. RPBE, without dispersion, has the same sign as r²SCAN+rVV10.", "zero_point_term_to_add_eV": {"r²SCAN+rVV10": -0.1}}], "rate_constants": {"about": "log₁₀ of rates in s⁻¹ over one saddle at one site, by harmonic transition-state theory. Each takes its method's energies, and r²SCAN+rVV10's quantum vibrations of the atoms that the zero-point terms cover, with those under 50 cm⁻¹ raised to that. The spread is that of the methods with dispersion. It isn't the whole error, since tunnelling, other paths, anharmonic motion and the other atoms' entropy are left out. None is given where a barrier is too low for the theory, or from a molecule that the method binds by under 3kT. They haven't been checked against measurements, and aren't rates of growth or etching.", "tables": [{"of": "From the adsorbed complex over saddle 1. The molecule can desorb instead, so this doesn't rank gases by how readily they react. The products lie above this saddle, so the whole step can be far slower.", "rates": [{"celsius": 25, "log10_per_second": {"r²SCAN+rVV10": -5.6, "CCSD(T) on a cluster": -10.1, "HSE06-D3(BJ)": -6.2, "rev-vdW-DF2": -4.4, "RPBE": -6.8, "ωB97M-V on a cluster": -8.8}, "spread_in_decades": 5.7}, {"celsius": 250, "log10_per_second": {"r²SCAN+rVV10": 1.7, "CCSD(T) on a cluster": -0.9, "HSE06-D3(BJ)": 1.3, "rev-vdW-DF2": 2.4, "RPBE": 1.0, "ωB97M-V on a cluster": -0.1}, "spread_in_decades": 3.3}, {"celsius": 600, "log10_per_second": {"r²SCAN+rVV10": 5.5, "CCSD(T) on a cluster": 4.0, "HSE06-D3(BJ)": 5.3, "rev-vdW-DF2": 6.0, "RPBE": 5.1, "ωB97M-V on a cluster": 4.4}, "spread_in_decades": 2.0}]}, {"of": "Backwards from intermediate 2 over saddle 1. The molecule can desorb instead, so this doesn't rank gases by how readily they react.", "rates": [{"celsius": 25, "log10_per_second": {"r²SCAN+rVV10": 0.5, "CCSD(T) on a cluster": 0.1, "HSE06-D3(BJ)": 1.3, "rev-vdW-DF2": 1.7, "RPBE": 2.0, "ωB97M-V on a cluster": 0.2}, "spread_in_decades": 1.6}, {"celsius": 250, "log10_per_second": {"r²SCAN+rVV10": 5.7, "CCSD(T) on a cluster": 5.4, "HSE06-D3(BJ)": 6.1, "rev-vdW-DF2": 6.3, "RPBE": 6.5, "ωB97M-V on a cluster": 5.5}, "spread_in_decades": 0.9}, {"celsius": 600, "log10_per_second": {"r²SCAN+rVV10": 8.4, "CCSD(T) on a cluster": 8.2, "HSE06-D3(BJ)": 8.7, "rev-vdW-DF2": 8.8, "RPBE": 8.9, "ωB97M-V on a cluster": 8.3}, "spread_in_decades": 0.6}]}]}, "notes": ["Where two minima follow each other on the path, the saddle between them wasn't located. They can differ in conformation or in bonding."], "states": {"about": "All of these are r²SCAN+rVV10's, unless a key names another method. An atom's number is its place in the cell, and a bonded neighbour is any atom within about 1.3 times the sum of the covalent radii, which at a saddle can be a mere contact. Energies count from the surface before the step, with any arriving gas far away. An imaginary wavenumber is from DFT's curvature along a direction that the optimiser's model gave, so its size is roughly a lower limit. Stiff vibrations are the harmonic ones above 1300 cm⁻¹, of the atoms around the reacting bonds alone. A slab's gap and edges are those of the whole thin slab at its k-points, surface states and underside included, so they aren't the material's own. Where a molecule has no bound empty level, its LUMO is a state of its box. The dipole is the whole cell's, and is positive where its positive end is on top. Bader's charges are from VASP's smooth valence density, in basins that critic2 found, and in tests lay up to 0.23 e from those of our DFT code (about 6% of Si's, and 10% of H's). ", "in_order": [{"state": "the surface before the step", "is": "a minimum", "lengths_Å": {"Si85–N99": 1.72}, "stiff_vibrations_per_cm": [3405, 3608], "bonded_neighbours_Å": {"Si85": "O133 1.63, N99 1.72, N94 1.72, N79 1.74", "N99": "H132 1.02, Si85 1.72, Si72 1.72"}, "bader_charges_e": {"Si85": 3.13, "N99": -2.0}, "gap_eV": {"r²SCAN+rVV10": 4.63, "HSE06-D3(BJ)": 5.02}, "band_edges_from_the_vacuum_eV": {"r²SCAN+rVV10": {"highest_filled": -6.62, "lowest_empty": -1.99}, "HSE06-D3(BJ)": {"highest_filled": -7.26, "lowest_empty": -2.24}}, "dipole_e_Å": -1.22, "angles_deg": {"Si85–N99–Si72": 127}}, {"state": "the first arriving gas", "is": "a molecule of HF", "lengths_Å": {"F151–H152": 0.92}, "stiff_vibrations_per_cm": [4055], "bonded_neighbours_Å": {"F151": "H152 0.92", "H152": "F151 0.92"}, "bader_charges_e": {"F151": -0.77, "H152": 0.77}, "homo_lumo_gap_eV": {"r²SCAN+rVV10": 9.72, "HSE06-D3(BJ)": 10.73}}, {"state": "the second arriving gas", "is": "a molecule of H₂O", "lengths_Å": {"O153–H154": 0.96}, "stiff_vibrations_per_cm": [1629, 3778, 3882], "bonded_neighbours_Å": {"O153": "H154 0.96, H155 0.96", "H154": "O153 0.96"}, "bader_charges_e": {"O153": -1.25, "H154": 0.62}, "homo_lumo_gap_eV": {"r²SCAN+rVV10": 7.19, "HSE06-D3(BJ)": 7.95}}, {"state": "the adsorbed complex", "is": "a minimum off the path, the lowest that was found with the gas whole, which may lie at another site", "energy_eV": -1.31, "lengths_Å": {"O153–H152": 3.87, "F151–H152": 0.96, "O153–H154": 0.98, "H152–O145": 1.57, "O153–H143": 1.74}, "stiff_vibrations_per_cm": [1642, 3177, 3223, 3475, 3482, 3815], "bonded_neighbours_Å": {"H143": "O140 0.98", "O145": "H148 0.98, Si91 1.65", "F151": "H152 0.96", "H152": "F151 0.96", "O153": "H155 0.96, H154 0.98", "H154": "O153 0.98"}, "bader_charges_e": {"H143": 0.69, "O145": -1.49, "F151": -0.82, "H152": 0.77, "O153": -1.32, "H154": 0.68, "sum over the atoms from the gas": -0.01}, "gap_eV": {"r²SCAN+rVV10": 4.63, "HSE06-D3(BJ)": 5.04}, "dipole_e_Å": -0.9}, {"state": "the path's start", "is": "a minimum", "energy_eV": -1.11, "lengths_Å": {"Si85–F151": 4.17, "O153–H152": 1.44, "N99–H154": 2.77, "F151–H152": 1.0, "O153–H154": 0.97, "Si85–N99": 1.7}}, {"state": "saddle 1", "is": "a saddle", "energy_eV": -0.17, "lengths_Å": {"Si85–F151": 3.68, "O153–H152": 1.26, "N99–H154": 1.17, "F151–H152": 1.09, "O153–H154": 1.42, "Si85–N99": 1.8}, "angles_deg": {"H152–F151–Si85": 63, "N99–Si85–F151": 67, "F151–H152–O153": 173, "H154–O153–H152": 100, "O153–H154–N99": 159, "Si85–N99–H154": 97}, "imaginary_wavenumber_per_cm": 637, "stiff_vibrations_per_cm": [1466, 1523, 1617, 1902, 3179, 3324, 3815], "bonded_neighbours_Å": {"Si85": "O133 1.62, N94 1.69, N79 1.72, N99 1.80", "N99": "H132 1.04, H154 1.17, Si85 1.80, Si72 1.81", "F151": "H152 1.09", "H152": "F151 1.09", "O153": "H155 0.96", "H154": "N99 1.17"}, "bader_charges_e": {"Si85": 3.12, "N99": -1.9, "F151": -0.79, "H152": 0.71, "O153": -1.28, "H154": 0.56}, "gap_eV": {"r²SCAN+rVV10": 4.62, "HSE06-D3(BJ)": 5.01}, "dipole_e_Å": -1.43}, {"state": "intermediate 1", "is": "a minimum", "energy_eV": -0.75, "lengths_Å": {"Si85–F151": 3.33, "O153–H152": 1.02, "N99–H154": 1.03, "F151–H152": 1.47, "O153–H154": 2.56, "Si85–N99": 1.81}}, {"state": "intermediate 2", "is": "a minimum", "energy_eV": -0.99, "lengths_Å": {"Si85–F151": 3.89, "O153–H152": 1.0, "N99–H154": 1.04, "F151–H152": 1.54, "O153–H154": 3.69, "Si85–N99": 1.8}, "stiff_vibrations_per_cm": [1318, 1556, 1599, 2518, 3085, 3113, 3464, 3848], "bonded_neighbours_Å": {"Si85": "O133 1.62, N94 1.69, N79 1.73, N99 1.80", "N99": "H154 1.04, H132 1.08, Si85 1.80, Si72 1.81", "F151": "none", "H152": "O153 1.00", "O153": "H155 0.96, H152 1.00", "H154": "N99 1.04"}, "bader_charges_e": {"Si85": 3.12, "N99": -1.92, "F151": -0.81, "H152": 0.7, "O153": -1.34, "H154": 0.54}, "gap_eV": {"r²SCAN+rVV10": 4.63, "HSE06-D3(BJ)": 5.03}, "dipole_e_Å": -0.98}, {"state": "saddle 2", "is": "a saddle", "energy_eV": -0.25, "lengths_Å": {"Si85–F151": 2.1, "O153–H152": 0.99, "N99–H154": 1.04, "F151–H152": 1.67, "O153–H154": 2.64, "Si85–N99": 1.83}, "angles_deg": {"H152–F151–Si85": 104, "N99–Si85–F151": 75, "F151–H152–O153": 161, "H154–O153–H152": 66, "O153–H154–N99": 136, "Si85–N99–H154": 109}, "stiff_vibrations_per_cm": [1573, 1630, 3045, 3181, 3276, 3290, 3811], "bonded_neighbours_Å": {"Si85": "O133 1.63, N94 1.71, N99 1.83, N79 1.85, F151 2.10", "N99": "H132 1.03, H154 1.04, Si72 1.79, Si85 1.83", "F151": "Si85 2.10", "H152": "O153 0.99", "O153": "H155 0.96, H152 0.99", "H154": "N99 1.04"}, "bader_charges_e": {"Si85": 3.13, "N99": -1.85, "F151": -0.83, "H152": 0.7, "O153": -1.33, "H154": 0.54}, "gap_eV": {"r²SCAN+rVV10": 4.62, "HSE06-D3(BJ)": 5.01}, "dipole_e_Å": -1.3}, {"state": "the path's end", "is": "a minimum", "energy_eV": -0.27, "lengths_Å": {"Si85–F151": 1.85, "O153–H152": 0.98, "N99–H154": 1.04, "F151–H152": 1.89, "O153–H154": 2.7, "Si85–N99": 1.85}, "stiff_vibrations_per_cm": [1577, 1610, 3045, 3198, 3289, 3565, 3761], "bonded_neighbours_Å": {"Si85": "O133 1.64, N94 1.72, N99 1.85, N79 1.92, F151 1.85", "N99": "H132 1.03, H154 1.04, Si72 1.78, Si85 1.85", "F151": "Si85 1.85", "H152": "O153 0.98", "O153": "H155 0.97, H152 0.98", "H154": "N99 1.04"}, "bader_charges_e": {"Si85": 3.15, "N99": -1.82, "F151": -0.86, "H152": 0.69, "O153": -1.32, "H154": 0.54}, "gap_eV": {"r²SCAN+rVV10": 4.62, "HSE06-D3(BJ)": 5.03}, "dipole_e_Å": -1.18}, {"state": "the surface after the step", "is": "a minimum", "lengths_Å": {"Si85–F151": 1.78, "N99–H154": 1.04, "Si85–N99": 1.86}, "stiff_vibrations_per_cm": [1577, 3166, 3295, 3337], "bonded_neighbours_Å": {"Si85": "O133 1.64, N94 1.72, N99 1.86, N79 1.95, F151 1.78", "N99": "H132 1.03, H154 1.04, Si72 1.78, Si85 1.86", "F151": "Si85 1.78", "H154": "N99 1.04"}, "bader_charges_e": {"Si85": 3.15, "N99": -1.8, "F151": -0.86, "H154": 0.53}, "gap_eV": {"r²SCAN+rVV10": 4.62, "HSE06-D3(BJ)": 5.02}, "band_edges_from_the_vacuum_eV": {"r²SCAN+rVV10": {"highest_filled": -6.37, "lowest_empty": -1.75}, "HSE06-D3(BJ)": {"highest_filled": -7.01, "lowest_empty": -1.99}}, "dipole_e_Å": -1.03}, {"state": "the leaving gas", "is": "a molecule of H₂O", "lengths_Å": {"O153–H152": 0.96}, "stiff_vibrations_per_cm": [1630, 3778, 3881], "bonded_neighbours_Å": {"H152": "O153 0.96", "O153": "H152 0.96, H155 0.96"}, "bader_charges_e": {"H152": 0.63, "O153": -1.24}, "homo_lumo_gap_eV": {"r²SCAN+rVV10": 7.2, "HSE06-D3(BJ)": 7.95}}]}, "structures": {"about": "Positions in Å of the reacting groups and the atoms that hold them, with the vacuum along +z. The minima and saddles are r²SCAN+rVV10's. The slab is periodic in its plane, so two bonded atoms may be printed a cell apart.", "the path's start": "Si72 -1.16 2.41 11.56; N79 1.96 1.37 11.54; Si85 1.54 2.21 12.99; N94 2.20 3.79 13.16; N99 -0.15 2.39 12.94; H132 -0.56 2.91 13.70; O133 2.04 1.31 14.28; F151 0.26 3.95 16.57; H152 0.10 2.98 16.42; O153 -0.03 1.58 16.09; H154 -0.74 1.38 15.45; H155 0.80 1.39 15.59", "saddle 1": "Si72 -1.18 2.38 11.57; N79 1.96 1.37 11.53; Si85 1.66 2.23 12.98; N94 2.22 3.82 13.12; N99 -0.13 2.39 13.05; H132 -0.35 3.31 13.49; O133 2.18 1.34 14.24; F151 0.43 3.56 16.18; H152 0.07 2.57 15.89; O153 -0.33 1.47 15.41; H154 -0.30 1.78 14.03; H155 0.32 0.81 15.66", "saddle 2": "Si72 -1.21 2.40 11.48; N79 1.90 1.38 11.62; Si85 1.57 2.22 13.24; N94 2.21 3.79 13.10; N99 -0.23 2.40 12.98; H132 -0.47 3.26 13.49; O133 2.27 1.15 14.25; F151 0.81 2.82 15.10; H152 0.24 1.42 15.79; O153 -0.32 0.62 15.96; H154 -0.73 1.72 13.59; H155 0.27 -0.14 15.97", "the path's end": "Si72 -1.21 2.40 11.48; N79 1.89 1.38 11.65; Si85 1.56 2.23 13.34; N94 2.22 3.80 13.10; N99 -0.25 2.40 12.98; H132 -0.49 3.27 13.47; O133 2.39 1.13 14.23; F151 0.90 2.72 14.99; H152 0.45 1.03 15.72; O153 -0.19 0.29 15.80; H154 -0.75 1.73 13.59; H155 0.31 -0.52 15.68"}, "notes_on_the_results": {"doubts": ["The crystal's own narrow channels run straight through the slab, to its held back. Its lowest empty level lies at its back.", "Another proposed path, which might be lower, came to nothing in DFT. What stays took another site."]}, "run_times": ["search for the lowest product with the learned potential PET-MAD and D3(BJ), 3 runs (152 to 155 atoms): 564 to 970 s each on 16 vCPUs (AMD EPYC).", "search for the step's paths with the learned potential PET-MAD and D3(BJ), 2 runs (155 atoms): 9,220 to 15,817 s each on 16 vCPUs (AMD EPYC, Intel Xeon).", "starts for a second search with the learned potential PET-MAD and D3(BJ), 2 runs (155 atoms): 443 to 663 s each on 8 vCPUs (AMD EPYC).", "searches for saddles and their ends with a learned potential, and not DFT, 2 runs (155 atoms): 113 to 248 s each on one shared H100.", "single points on a second search's paths with the learned potential PET-MAD and D3(BJ), 2 runs (155 atoms): 254 to 493 s each on 4 vCPUs (AMD EPYC).", "first guesses at the step's saddles with the learned potential PET-MAD and D3(BJ) (152 atoms): 560 s on 16 vCPUs (AMD EPYC).", "relaxations with a learned potential, and not DFT (152 atoms): 40 s on one shared H100.", "checks of the proposed structures with the learned potential PET-MAD and D3(BJ) (152 atoms): 33 s on 8 vCPUs (AMD EPYC).", "search for adsorbed complexes with the learned potential PET-MAD and D3(BJ), 2 runs (155 atoms): 1,338 to 1,351 s each on 16 vCPUs (AMD EPYC).", "single points of a molecule or a capped cluster in HSE06-D3(BJ), ωB97M-V, r²SCAN+rVV10, in a triple-zeta basis, in PySCF, 10 runs (2 to 20 atoms): 7 to 131 s each on 8 vCPUs (AMD EPYC, Intel Xeon).", "CCSD(T) of a molecule or a capped cluster in a triple-zeta basis, with MP2 in a quadruple-zeta one, in PySCF, 4 runs (2 to 15 atoms): 6 to 250 s each on 8 vCPUs (AMD EPYC, Intel Xeon).", "CCSD(T) of a molecule or a capped cluster in a triple-zeta basis, with MP2 in a quadruple-zeta one, in PySCF, 6 runs (17 to 20 atoms): 165 to 664 s each on 16 vCPUs (AMD EPYC, Intel Xeon)."]}